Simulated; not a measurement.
{"formula": "Mg14MnBi", "space_group": "Amm2", "property": "orbital make-up of the electronic states", "method": {"name": "r²SCAN, with Löwdin's projections of the states", "program": "our DFT code", "known_error": "In our tests on 61 crystals, our DFT code and VASP agreed within 0.05 eV on a centre and 1 point on a share nine times in ten, but another choice of orbitals often changes a share by 10 to 60% of itself, and typically moves a centre by 0.1 eV, or by 0.3 for an early metal's d and 0.7 for a metal's p."}, "notes": ["Our DFT code projects the states on free atoms' orbitals, made orthogonal by Löwdin's method, and our own script averages over energy, so counts and shares are approximate.", "A shell's centre is the mean energy of the middle 80% of its filled states, over all its element's atoms, and its marks are the means around their 10% and 90% points. Its count includes its share of the bonds, so a formally empty shell has one too.", "Energies are from the Fermi level, and states are counted down to −12 eV, or −17 for Bi 6s and Bi 6p. A shell may have gaps between its marks, so its centre is a mean and needn't be a level. Weight in a distant band can pull a mark far out, and the centre too.", "Densities of states are of both spins, and are converged to about 5%, except beside narrow peaks and in dips. Those at the Fermi level are averaged over about 0.1 eV, so beside a steep edge they take in its tail.", "These states are calculated without spin–orbit coupling, which would split Bi 6p.", "The remaining notes are on the crystal's structure and ground state.", "r²SCAN can give a metal moments that are too large, or that the real one lacks, and can choose the wrong order."], "caution": "Some of these results are doubtful; see the notes after them.", "values": {"filled_shells": {"Mn 3d": {"electrons_per_atom": 5.6, "centre_eV": -3.68, "lower_mark_eV": -4.3, "upper_mark_eV": -1.7}, "Bi 6s": {"electrons_per_atom": 1.9, "centre_eV": -11.59, "lower_mark_eV": -11.9, "upper_mark_eV": -6.5}, "Bi 6p": {"electrons_per_atom": 4.6, "centre_eV": -3.51, "lower_mark_eV": -5.7, "upper_mark_eV": -1.1}}, "states_at_the_fermi_level_per_eV_per_atom": 0.37, "mean_states_per_eV_per_atom_in_ranges_from_the_fermi_level": {"−1.5 to 0 eV": 0.38, "−0.3 to 0 eV": 0.4, "0 to 0.3 eV": 0.4, "0 to 1.5 eV": 0.49}, "shares_at_the_fermi_level_percent": {"Mn 3d": 10, "Bi 6p": 6, "the rest": 85}, "states_at_the_fermi_level_per_eV_per_atom_of_its_element": {"Mn 3d": 0.57, "Bi 6s": 0.013, "Bi 6p": 0.34}}, "structure": {"cell": {"a": 10.335, "b": 6.312, "c": 11.014}, "sites": [["Mg", "2a", 0, 0, 0], ["Mg", "2a", 0, 0, 0.4995], ["Mg", "4c", 0.2447, 0, 0.6679], ["Mg", "4c", 0.2537, 0, 0.1635], ["Mg", "4d", 0, 0.2488, 0.2503], ["Mg", "4e", 0.5, 0.2503, 0.7493], ["Mg", "8f", 0.2506, 0.2445, 0.9155], ["Mn", "2b", 0.5, 0, 0.0008], ["Bi", "2b", 0.5, 0, 0.5012]], "relaxed_in": "r²SCAN", "starting_structure": "a calculated one from the Alexandria database"}, "ground_state": {"method": "r²SCAN", "program": "our DFT code", "energy_above_hull_meV_per_atom": 62, "magnetic_order": "antiferromagnetic"}, "notes_on_the_results": {"notes": ["Within 1.5 eV of the Fermi level the density of states, per eV and atom and averaged over about 0.1 eV, is highest (0.60) at +1.45 eV. Within 1.5 eV of the Fermi level it is lowest (0.33) at −0.75 eV.", "The rest of the states lies in shells that aren't named, such as most elements' outer s, or in no orbital, as between the atoms. At the Fermi level it is so large that the named shells are a poor description. Most metals' empty p shells aren't projected on, so their neighbours' counts and shares take in part of that weight."]}, "run_times": {"this_property": ["Our DFT code, r²SCAN single point with density of states (32 atoms, 147 k-points, 576-point k-mesh for the density of states, spin-polarised): 10 min on 16 vCPUs (Intel Xeon)."]}}